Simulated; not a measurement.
{"formula": "RbLuSe2", "space_group": "P6_3/mmc", "property": "spin–orbit splittings at the band edges", "method": {"name": "r²SCAN with spin–orbit coupling", "program": "dft", "known_error": "In our tests on 11 semiconductors with no atom heavier than tellurium, r²SCAN's split-off energies were typically 5% under the measured ones (in Carrier and Wei, arXiv:cond-mat/0403409), while its gaps are usually too narrow, and its spin splittings have had only one test against measurement (Sakano et al., arXiv:1205.3005)."}, "notes": ["The bands, and so the gap, were made self-consistent with spin–orbit coupling, with no atom moved.", "The crystal has an inversion, which with time reversal keeps every level twofold, so no band's spins are split.", "The remaining notes are on the crystal's structure and ground state.", "The gap in r²SCAN+rVV10 is typically 20 to 30% too narrow, by our tests."], "values": {"r²SCAN_gap_without_the_coupling_eV": 2.35, "r²SCAN_gap_with_the_coupling_eV": 2.19, "valence_top_at": "Γ", "conduction_bottom_at": "M", "valence_spin_splitting_meV": 0, "valence_spin_splitting_coefficient_α_eV_Å": 0, "conduction_spin_splitting_meV": 0, "conduction_spin_splitting_coefficient_α_eV_Å": 0}, "structure": {"cell": {"a": 4.109, "c": 15.779}, "sites": [["Rb", "2c", "1/3", "2/3", 0.25], ["Lu", "2a", 0, 0, 0], ["Se", "4f", "1/3", "2/3", 0.5971]], "relaxed_in": "r²SCAN+rVV10", "starting_structure": "a calculated one from the Alexandria database"}, "ground_state": {"method": "r²SCAN+rVV10", "program": "dft", "energy_above_hull_meV_per_atom": 0, "magnetic_order": "none"}, "notes_on_the_results": {"notes": ["Without the coupling, neither edge is a threefold level that lies clear of the other bands, so no split-off energy is given."]}, "run_times": {"this_property": ["r²SCAN single point, 2 runs (8 atoms): 8 s (72 k-points) and 12 s (243 k-points) on 4 vCPUs (Intel Xeon).", "r²SCAN single point with band energies, 2 runs (8 atoms, 72 k-points): 8 s (bands at 18 k-points) and 11 s (bands at 47 k-points) on 4 vCPUs (Intel Xeon).", "r²SCAN+SOC single point with band energies (8 atoms, 72 k-points, with a search for the band edges over many further k-points): 5 s on 16 vCPUs (AMD EPYC).", "Together these used 3.9 vCPU-minutes."]}}